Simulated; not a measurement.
{"what": "The passage of one Na atom through monolayer 1T-PtS₂ with one S vacancy in the upper face.", "series": ["Metals through monolayer 1T-PtS₂ with one S vacancy in the upper face (the metal changes)", "Na through openings in monolayer 1T-PtS₂ (the opening changes)", "Na through sheets with one chalcogen vacancy in the upper face (the sheet changes)"], "method": "Plane-wave PAW DFT in our DFT code, with a smooth cutoff about 570 eV, Gaussian smearing of 0.01 eV, a dipole correction and a search for lower electronic states at each minimum and top. Structures, and every value that names no other method, are from r²SCAN+rVV10 on Γ alone, at its own lattice constant. The values of HSE06+rVV10, rev-vdW-DF2, RPBE are single points at those structures, and not their own minima or saddles. HSE06's rVV10 has our DFT code's own fitted damping. RPBE has no dispersion. Each value under energies includes the change that r²SCAN+rVV10 gave on a Γ-centred 3×3 k-mesh. The periodic cell is neutral, with one guest, and the sheet free-standing, with no substrate, metal film or field. Energies are static, with no zero-point or thermal terms, and with collinear spin and no spin–orbit coupling.", "search": "The learned potential PET-MAD-S 1.6 proposed the structures: it dropped the atom on up to ten spots of each face (or of one, where they're alike) and put it at 16 random places in the sheet, all within 2.6 Å of the defect's middle, and relaxed 15 ways through, of which 1 had its minima relaxed in DFT. The minima and tops given here were then relaxed in r²SCAN+rVV10, with every atom free and the cell fixed, the tops by a climbing elastic band. The atom was also dropped into the widest channel in r²SCAN+rVV10 itself. The path is the lowest over all those hops, which may be joined through copies by symmetry. Hops that looked far lower than the highest weren't climbed. No path was tried on which the atom stays behind in place of one of the sheet's, so a lower route may exist.", "lab_check": "The barriers are unchecked, as we found no measured one for a metal's passage through a known opening. Against related measurements, mostly on supported sheets or bulk crystals, r²SCAN+rVV10 missed two of our marks. Taking a top under the free atom's energy plus 0.3 eV as passable, it gave 4 of 5 reported outcomes (3 of them inferred with DFT's help), but not the only one that was blocked, Au at bilayer silica. For K on graphene it gave a binding 46% (0.46 eV) stronger, and a height just over 7% lower, than those on graphite, against marks of 25% and 7%. It met our marks on 6 bond lengths in graphene's holes (1.2% off on average; 4 are EXAFS fits of N-doped carbon powders) and on adatoms' sites and magnetism (5 of 6 right, but not Co's site).", "known_errors": "The search can miss a lower path or minimum. A second one, with other random starts and twice the effort, moved 5 of 58 random cases' barriers by over 0.1 eV: one down by 0.4 eV (53%), and four up by 8 to 14%. Another learned potential led DFT to a barrier over 0.1 eV lower in 2 of 27 (by 4 to 5%), and to such a deeper minimum in 1 of 28 (by 7% of its binding). Cells about twice as large moved 10 barriers by 0.05 eV on average (1.5% of their mean, but 45% of the smallest), and their binding energies by up to 7%, though the cases that depend most on the k-mesh weren't among them. In 4 cases VASP, on the same structures, differed by up to 0.02 eV in the barrier (at most 8%) and up to 0.13 eV in the binding energy (29% of that one).", "definitions": "A minimum counts if the guest has pulled none of the sheet's atoms from its place and lies within 3.4 Å of the defect's axis, or else only where no other was found. A landing is the lowest such one that an atom dropped from that side relaxed into, which can lie within the sheet, or at which the proposed paths stopped at over 1.8 Å from the middle on that side, if the way from there has the same top. A barrier is the path's top over that landing, so it leaves out the energy to get away again afterwards. The binding energy is the free atom's and the empty sheet's, less that of the deepest minimum that counts, which needn't lie on the path. A height is over the sheet's middle plane, as that lies about the atom. The solid metal is bcc Na.", "empty_sheet": {"cell": "Pt16S31", "unstrained_lattice_constant_A": 3.524, "faces_are_alike": false, "widest_straight_channel_radius_to_the_nuclei_A": 1.98, "cell_moment_muB": {"r²SCAN+rVV10": 0.0, "HSE06+rVV10": 0.0, "rev-vdW-DF2": 0.0, "RPBE": 0.0}, "highest_filled_and_lowest_empty_level_from_the_upper_vacuum_eV": {"r²SCAN+rVV10": [-6.29, -5.02], "HSE06+rVV10": [-6.51, -4.86]}, "about": "This is the lowest form that was found from starts near the plain cut. One whose atoms have hopped to other sites could be lower.", "largest_move_as_the_opening_relaxed_A": 0.09}, "free_atom_moment_muB": {"r²SCAN+rVV10": 1.0, "HSE06+rVV10": 1.0, "rev-vdW-DF2": 1.0, "RPBE": 1.0}, "energies": {"barrier_from_above_eV": {"r²SCAN+rVV10": 3.39, "HSE06+rVV10": 3.42, "rev-vdW-DF2": 3.23, "RPBE": 3.21}, "barrier_from_below_eV": {"r²SCAN+rVV10": 3.29, "HSE06+rVV10": 3.31, "rev-vdW-DF2": 3.1, "RPBE": 3.09}, "binding_energy_eV": {"r²SCAN+rVV10": 2.67, "HSE06+rVV10": 2.69, "rev-vdW-DF2": 2.32, "RPBE": 2.05}, "top_over_the_free_atom_eV": {"r²SCAN+rVV10": 0.72, "HSE06+rVV10": 0.73, "rev-vdW-DF2": 0.91, "RPBE": 1.16}, "deepest_minimum_over_the_solid_metal_eV": {"r²SCAN+rVV10": -1.54}, "top_over_the_solid_metal_eV": {"r²SCAN+rVV10": 1.85}, "deepest_minimum_over_an_adatom_on_the_perfect_sheet_eV": {"r²SCAN+rVV10": -0.77, "HSE06+rVV10": -0.93, "rev-vdW-DF2": -0.63, "RPBE": -0.63}, "top_over_an_adatom_on_the_perfect_sheet_eV": {"r²SCAN+rVV10": 2.63, "HSE06+rVV10": 2.49, "rev-vdW-DF2": 2.59, "RPBE": 2.57}}, "agreement": {"barrier_from_above": "The 4 functionals span 0.21 eV (6% of r²SCAN+rVV10's value), and agree on the sign.", "binding_energy": "The 4 functionals span 0.64 eV (24% of r²SCAN+rVV10's value), and agree on the sign.", "top_over_the_free_atom": "The 4 functionals span 0.44 eV (61% of r²SCAN+rVV10's value), and agree on the sign."}, "rates": {"about": "log₁₀ of the passages a second of an atom at the upper landing, by Arrhenius's law with an assumed, and not calculated, attempt frequency of 10¹³ per second. It leaves out getting away on the far side, and the atom's leaving by easier ways.", "at_100_C": {"r²SCAN+rVV10": -32.8, "HSE06+rVV10": -33.2, "rev-vdW-DF2": -30.6, "RPBE": -30.4, "spread_in_decades": 2.8}, "at_400_C": {"r²SCAN+rVV10": -12.4, "HSE06+rVV10": -12.6, "rev-vdW-DF2": -11.2, "RPBE": -11.0, "spread_in_decades": 1.6}}, "landing_from_above": {"height_A": 2.41, "nearest_neighbours_A": {"Pt": [2.99, 3.0]}, "guest_hirshfeld_moment_muB": 0.0, "guest_bader_charge_e": 0.9, "largest_move_of_a_sheet_atom_A": 0.16, "cell_moment_muB": {"r²SCAN+rVV10": 1.0, "HSE06+rVV10": 1.0, "rev-vdW-DF2": 1.0, "RPBE": 1.0}, "highest_filled_and_lowest_empty_level_from_the_upper_vacuum_eV": {"r²SCAN+rVV10": [-4.9, -4.45], "HSE06+rVV10": [-5.3, -4.29]}}, "landing_from_below": {"height_A": -3.07, "nearest_neighbours_A": {"S": [2.77, 2.78, 2.78], "Pt": [3.09]}, "guest_hirshfeld_moment_muB": 0.0, "guest_bader_charge_e": 0.9, "largest_move_of_a_sheet_atom_A": 0.27, "cell_moment_muB": {"r²SCAN+rVV10": 1.0, "HSE06+rVV10": 1.0, "rev-vdW-DF2": 1.0, "RPBE": 1.0}, "highest_filled_and_lowest_empty_level_from_the_upper_vacuum_eV": {"r²SCAN+rVV10": [-5.57, -5.11], "HSE06+rVV10": [-5.94, -5.04]}}, "top_of_the_path": {"height_A": 0.16, "nearest_neighbours_A": {"Pt": [2.55, 2.77, 2.77], "S": [2.61, 2.61, 2.89]}, "guest_hirshfeld_moment_muB": 0.03, "guest_bader_charge_e": 0.81, "sheet_bonds_opened": ["Pt–S from 2.34 to 4.28 Å", "Pt–S from 2.34 to 4.28 Å"], "largest_move_of_a_sheet_atom_A": 2.0, "cell_moment_muB": {"r²SCAN+rVV10": 1.0, "HSE06+rVV10": 1.0, "rev-vdW-DF2": 1.0, "RPBE": 1.0}, "highest_filled_and_lowest_empty_level_from_the_upper_vacuum_eV": {"r²SCAN+rVV10": [-5.88, -5.53], "HSE06+rVV10": [-6.14, -5.4]}, "energy_of_bending_the_sheet_alone_eV": 3.84}, "path": {"about": "From above to below, in r²SCAN+rVV10, without the finer mesh. Energies count from the landing from above, and the images' include the smearing's entropy.", "steps": [{"minimum_eV": 0.0, "height_A": 2.41, "nearest_neighbours_A": {"Pt": [2.99, 3.0]}}, {"hop": "climbed", "top_eV": 3.36, "images_height_A": [2.41, 2.12, 1.53, 0.16, -1.53, -3.09, -3.17, -3.23, -3.12], "images_eV": [0.0, 1.72, 2.99, 3.36, 3.17, 2.57, 1.52, 0.26, 0.17], "images_cell_moment_muB": [1.0, 1.0, 1.0, 1.0, 1.0, 1.0, 1.0, 1.0, 1.0]}, {"minimum_eV": 0.17, "height_A": -3.12, "nearest_neighbours_A": {"S": [2.74, 2.77, 2.77]}}, {"hop": "not climbed, as it looked far lower than the highest"}, {"minimum_eV": 0.08, "height_A": -3.07, "nearest_neighbours_A": {"S": [2.77, 2.78, 2.78], "Pt": [3.09]}}], "crosses_this_far_from_the_axis_A": 0.9}, "structures": {"about": "Cartesian positions in Å, from r²SCAN+rVV10, of the guest and of 24 of the sheet's atoms about its way.", "cell": [[14.094, 0.0, 0.0], [-7.047, 12.206, 0.0], [0.0, 0.0, 16.0]], "empty": ["Pt -1.71 0.99 -0.07", "S -1.75 -1.01 -1.29", "Pt -3.51 4.05 0.02", "S -1.72 3.00 1.23", "S -3.53 2.04 -1.23", "Pt 0.00 -1.98 -0.07", "S 1.73 -2.99 1.23", "S 0.00 -4.08 -1.23", "Pt 1.71 0.99 -0.07", "S 3.46 -0.01 1.23", "S 1.75 -1.01 -1.29", "Pt 0.00 4.06 -0.02", "S 1.72 3.00 1.23", "S 0.00 2.02 -1.29", "S -1.77 5.08 -1.25", "Pt 3.51 -2.03 -0.02", "S 3.53 2.04 -1.23", "S 1.77 5.08 -1.25", "Pt -5.26 1.01 0.02", "S -3.46 -0.01 1.23", "S -5.28 -1.01 -1.25", "Pt -3.51 -2.03 -0.02", "S -1.73 -2.99 1.23", "S -3.51 -4.07 -1.25"], "landing_from_above": ["Na 0.00 0.73 2.36", "Pt -1.73 0.96 -0.08", "S -1.76 -1.03 -1.28", "Pt -3.52 4.06 0.03", "S -1.73 2.98 1.22", "S -3.65 2.11 -1.30", "Pt 0.00 -1.98 -0.06", "S 1.75 -2.98 1.25", "S 0.00 -4.08 -1.21", "Pt 1.73 0.96 -0.08", "S 3.47 0.00 1.21", "S 1.76 -1.03 -1.28", "Pt 0.00 4.04 -0.03", "S 1.73 2.98 1.22", "S 0.00 1.99 -1.29", "S -1.77 5.07 -1.24", "Pt 3.52 -2.03 -0.02", "S 3.65 2.11 -1.30", "S 1.77 5.07 -1.24", "Pt -5.28 1.02 0.01", "S -3.47 0.00 1.21", "S -5.29 -1.01 -1.25", "Pt -3.52 -2.03 -0.02", "S -1.75 -2.98 1.25", "S -3.51 -4.08 -1.24"], "landing_from_below": ["Na -1.84 1.06 -3.08", "Pt -1.71 0.99 0.01", "S -1.72 -1.00 -1.22", "Pt -3.53 4.07 -0.01", "S -1.77 3.01 1.22", "S -3.73 2.15 -1.38", "Pt 0.04 -2.01 -0.04", "S 1.75 -3.01 1.25", "S 0.00 -4.12 -1.24", "Pt 1.76 0.97 -0.04", "S 3.48 -0.02 1.25", "S 1.77 -1.02 -1.25", "Pt 0.00 4.06 -0.01", "S 1.73 3.00 1.25", "S 0.01 1.99 -1.22", "S -1.76 5.08 -1.26", "Pt 3.53 -2.04 0.00", "S 3.57 2.06 -1.24", "S 1.77 5.08 -1.24", "Pt -5.29 1.02 -0.01", "S -3.49 0.02 1.22", "S -5.28 -1.01 -1.26", "Pt -3.51 -2.02 -0.01", "S -1.73 -3.00 1.25", "S -3.51 -4.07 -1.24"], "top_of_the_path": ["Na -0.82 0.47 0.15", "Pt -2.61 1.51 1.63", "S -1.80 -1.33 -1.46", "Pt -3.50 4.14 0.17", "S -1.64 3.55 1.62", "S -3.25 1.88 -0.51", "Pt 0.02 -2.14 -0.25", "S 1.75 -3.02 1.09", "S 0.01 -4.21 -1.42", "Pt 1.87 1.05 -0.25", "S 3.49 -0.01 1.09", "S 1.77 -1.02 -1.42", "Pt 0.05 4.10 -0.02", "S 1.82 3.00 1.13", "S 0.25 2.22 -1.47", "S -1.78 5.06 -1.19", "Pt 3.52 -2.03 -0.13", "S 3.66 2.10 -1.42", "S 1.76 5.07 -1.34", "Pt -5.33 0.96 0.17", "S -3.89 -0.35 1.63", "S -5.27 -0.99 -1.19", "Pt -3.52 -2.09 -0.02", "S -1.69 -3.08 1.13", "S -3.50 -4.06 -1.34"]}, "run_times": ["relaxation with r²SCAN+rVV10 in our DFT code (3 atoms): 8 s on 8 vCPUs (AMD EPYC).", "starting structures, relaxed by the learned potential PET-MAD-S 1.6 (47 atoms): 30 s on 4 vCPUs (AMD EPYC).", "r²SCAN+rVV10 relaxations in our DFT code, with searches for lower electronic states, 21 runs (47 to 48 atoms): 68 to 500 s each on 16 vCPUs (AMD EPYC, AMD EPYC 9755, Intel Xeon).", "a search for resting places and paths, by the learned potential PET-MAD-S 1.6 (48 atoms): 425 s on 8 vCPUs (Intel Xeon).", "r²SCAN+rVV10 climbing elastic band in our DFT code, with a search for lower electronic states at its top (48 atoms): 1,305 s on 16 vCPUs (Intel Xeon).", "single points in our DFT code, with searches for lower electronic states, by r²SCAN+rVV10, rev-vdW-DF2, RPBE, 5 runs (1 to 48 atoms): 69 to 1,390 s each on 16 vCPUs (AMD EPYC, Intel Xeon).", "HSE06+rVV10 single point in our DFT code, started from r²SCAN+rVV10's, with searches for lower electronic states, 3 runs (48 atoms): 38 to 64 s each on one H100.", "single points in our DFT code, with searches for lower electronic states, by r²SCAN+rVV10 (47 atoms): 153 s on 16 vCPUs (Intel Xeon).", "HSE06+rVV10 single point in our DFT code, started from r²SCAN+rVV10's, with searches for lower electronic states, 2 runs (1 to 47 atoms): 11 to 29 s each on one H200.", "r²SCAN+rVV10 relaxation of the solid metal in our DFT code (1 atoms): 19 s on 8 vCPUs (AMD EPYC)."]}